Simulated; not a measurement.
{"formula": "CaIn2S4", "space_group": "Cccm", "property": "point defect", "of": {"defect": "La on Ca's site"}, "method": {"name": "r²SCAN supercell at one k-point, searched from several starting structures in PBEsol, corrected for its size, and set against HSE06's band edges", "program": "VASP 6.6.1, with our DFT code for the band edges and the permittivity, and pydefect 0.10.1 for the correction"}, "notes": ["Charges from +1 to −3 were calculated, in a supercell of 56 atoms whose images lie 12.1 Å apart. There, at one mean-value k-point, away from Γ, VASP relaxed 20 defect structures with PBEsol, and then, with r²SCAN, the best at each charge that the defect held. A relaxation stops, often at its first step in the second functional, once it is predicted to gain under 4 meV more in the first or 8 meV in the second, and that gain is counted. One that runs out of steps may have up to 50 meV left. The size correction (after Kumagai and Oba) uses a static permittivity of 10.2 to 14.9 by axis.", "Only the nearest neighbours are listed, so longer bonds may be left out.", "The remaining notes are on the crystal's structure and ground state.", "The gap in r²SCAN is typically 20 to 30% too narrow, by our tests."], "caution": "Some of these results are doubtful; see the notes after them.", "structure": {"cell": {"a": 6.544, "b": 10.208, "c": 10.259}, "sites": [["Ca", "4a", 0, 0, 0.25], ["In", "8l", 0.0036, 0.2813, 0], ["S", "8k", 0.25, 0.25, 0.1818], ["S", "8l", 0.2117, 0.9292, 0]], "relaxed_in": "r²SCAN", "starting_structure": "a calculated one from the Open Quantum Materials Database"}, "values": {"stable_charges": null, "transition_levels": null, "formation_energy_with_fermi_level_at_valence_band_top_eV": null, "formation_energy_with_fermi_level_in_mid_gap_eV": null}, "ground_state": {"method": "r²SCAN", "program": "our DFT code", "energy_above_hull_meV_per_atom": 41, "magnetic_order": "none"}, "notes_on_the_results": {"notes": ["The band edges are HSE06's, by our DFT code, 3.1 eV apart. Aligned by the mean electrostatic potential, HSE06's valence-band top lies 0.39 eV below r²SCAN's, and its conduction-band bottom 0.09 eV above r²SCAN's, whose gap is 2.63 eV with the supercell's settings. Unless it is said below, a deep level stays put while those edges move, so its depth changes by that edge's shift.", "The defect's levels aren't settled, since at a charge of −3 the whole cell rearranged. Started from the same rearrangement, the perfect supercell gains nothing that matters in PBEsol, so the rearrangement is the defect's own, and reaches too far for this cell.", "The study goes on without counting those runs of the defect, so none of the numbers below is settled. That leaves no calculated state at a charge of −3, though one there may be stable. It may lie far lower, so any formation energy below may be far too high, and any charge beyond those that were calculated is a guess. As the Fermi level rises through the gap, the defect's charge goes from +1 to 0, then −1. (+1/0) lies 2.66 eV above the valence-band top and 0.45 eV below the conduction-band bottom: its electron traps itself on a single In (one with 4 S neighbours). That comes from the closed shell's own orbital, counted from the band edge, which avoids the self-interaction that spreads such a carrier. This level moves with that edge, so HSE06's shift is no part of its depth. In our tests an electron that spreads this far over its neighbours came out up to 1 eV deeper than in HSE06, where that charge often wasn't stable. (0/−1) isn't settled: it comes out 2.95 eV above the valence-band top and 0.16 eV below the conduction-band bottom, but would move towards the trapped electron's level by as much as that one is too deep. The crossing (+1/−1) doesn't depend on that, and lies 2.80 eV above the valence-band top. A missing state could only deepen the donor level.", "At a charge of +1, it has 8 S at 3.01 to 3.08 Å, where Ca had 8 S at 3.00 to 3.11 Å. At a charge of −1, it has 8 S at 2.96 to 3.26 Å and 1 In at 3.25 Å, where Ca had 8 S at 3.00 to 3.11 Å. At a charge of 0 the defect has the trapped electron. 37% of its orbital is on one In, with 35% in all on three S nearby. The In's 4 bonds to S, of 2.42 to 2.59 Å, lengthen by between 0.15 and 0.22 Å. The In moves 0.22 Å relative to those neighbours.", "Formation energy, not settled: −0.42 eV with the Fermi level in mid-gap (−1.98 eV at the valence-band top and 0.52 eV at the conduction-band bottom), under the conditions of growth that favour the defect most, with chemical potentials, counted from the elements at 0 K, of −4.82 eV for La and −3.90 eV for Ca, in equilibrium with solid CaS from the Materials Project, solid In₂S₃ from the Materials Project, solid InS from the Materials Project and solid La₃In₅S₁₂ from Alexandria. Where the energy is below zero, the defect would form until it had moved the Fermi level. These energies put the crystal 41 meV per atom above its competing phases of other formulas, so it is taken as level with them, which narrows the chemical potentials' range or fixes them.", "At a charge of 0 the defect can capture a hole from the valence-band top, which frees 2.66 eV. Its luminescence isn't settled, since its levels aren't, so these numbers are only for information. The atoms then move, by 3.7 amu^½ Å in mass-weighted distance, and give 0.73 eV to phonons, so the emission peaks at 1.93 eV. Of that relaxation, 0.17 eV is the correction for the cell's size, mostly for the ions' polarisation beyond it. The motion and its forces are only those within the cell. By the forces that set off that motion, the phonons' mean energy is 28 meV, and so the Huang–Rhys factor is 26. That makes the band 0.34 eV wide at half its height in the cold, and 0.48 eV at 300 K. The two states' parabolas cross 1.3 eV up, which is the classical barrier to capture without light. Any error in HSE06's gap passes into these energies.", "Where La has a partly filled d or f shell, its levels are less sure, since r²SCAN misplaces such a shell. At a charge of −1 the extra electrons spread widely from each of the search's usual starting structures that settled in PBEsol, whose conduction band lies too low. So four distorted starting structures were relaxed again at a k-point where that band lies 0.11 eV higher. The lowest structure that kept those electrons localised was relaxed in r²SCAN at the usual k-point, and kept them there too.", "These further numbers aren't settled. A state at a charge of −3 isn't counted, since the whole cell rearranged. If it is counted, then by r²SCAN's own states, at +1, 0, −1, −2 and −3, without the trapped one, the uncounted state at a charge of −3 misses being stable by 0.01 eV."], "on_the_method": {"known_error": "Twenty donors' levels were 0.15 eV from measured ones on average, but the seven deeper than 0.1 eV were 0.4 off and the worst 1.4; formation energies were 0.5 eV off for Schottky and Frenkel pairs, nearly all in halides, and a like calculation of neutral oxygen vacancies was 0.8 eV off."}}, "run_times": {"this_property": ["Our DFT code, r²SCAN single point (14 atoms, 32 k-points): 16 s on 4 vCPUs (Intel Xeon).", "Our DFT code, HSE06 single point with band energies (14 atoms, 32 k-points, bands at 4 k-points): 4.3 min on 16 vCPUs (Intel Xeon).", "Our DFT code, r²SCAN single point with band energies (14 atoms, 75 k-points, bands at 4 k-points): 28 s on 4 vCPUs (Intel Xeon).", "Our DFT code, r²SCAN DFPT Γ-point phonons, permittivity and Born charges with their ground state (14 atoms, 48 k-points, further k-points of its own for the field's response): 32 s on 16 vCPUs (AMD EPYC).", "pydefect, finite-size charge corrections, 31 runs: 2 to 4 s each on 4 vCPUs, summing to 76 s.", "Its runs, timed or not, include those on the perfect crystal, and any on an element, but not those behind its hull of competing phases."]}}